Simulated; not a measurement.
{"formula": "YNi2B", "space_group": "P6_222", "property": "orbital make-up of the electronic states", "method": {"name": "r²SCAN, with Löwdin's projections of the states", "program": "our DFT code", "known_error": "In our tests on 61 crystals, our DFT code and VASP agreed within 0.05 eV on a centre and 1 point on a share nine times in ten, but another choice of orbitals often changes a share by 10 to 60% of itself, and typically moves a centre by 0.1 eV, or by 0.3 for an early metal's d and 0.7 for a metal's p."}, "notes": ["Our DFT code projects the states on free atoms' orbitals, made orthogonal by Löwdin's method, and our own script averages over energy, so counts and shares are approximate.", "A shell's centre is the mean energy of the middle 80% of its filled states, over all its element's atoms, and its marks are the means around their 10% and 90% points. Its count includes its share of the bonds, so a formally empty shell has one too.", "Energies are from the Fermi level, and states are counted down to −12 eV, or −17 for Y 4d and B 2p. A shell may have gaps between its marks, so its centre is a mean and needn't be a level. Weight in a distant band can pull a mark far out, and the centre too.", "Densities of states are of both spins, and are converged to about 5%, except beside narrow peaks and in dips. Those at the Fermi level are averaged over about 0.1 eV, so beside a steep edge they take in its tail.", "The rest of the states lies in shells that aren't named, such as most elements' outer s, or in no orbital, as between the atoms. Most metals' empty p shells aren't projected on, so their neighbours' counts and shares take in part of that weight.", "The d shell of Y is wide enough to take in part of the neighbours' states, so its weight in the filled states and at the Fermi level can be too high."], "values": {"filled_shells": {"Y 4d": {"electrons_per_atom": 2.2, "centre_eV": -2.93, "lower_mark_eV": -6.7, "upper_mark_eV": -0.7}, "Ni 3d": {"electrons_per_atom": 8.8, "centre_eV": -2.31, "lower_mark_eV": -3.9, "upper_mark_eV": -1.2}, "B 2p": {"electrons_per_atom": 2.7, "centre_eV": -3.6, "lower_mark_eV": -5.3, "upper_mark_eV": -1.0}}, "states_at_the_fermi_level_per_eV_per_atom": 0.28, "mean_states_per_eV_per_atom_in_ranges_from_the_fermi_level": {"−1.5 to 0 eV": 0.7, "−0.3 to 0 eV": 0.35, "0 to 0.3 eV": 0.3, "0 to 1.5 eV": 0.49}, "shares_at_the_fermi_level_percent": {"Ni 3d": 38, "Y 4d": 33, "B 2p": 16, "the rest": 13}, "states_at_the_fermi_level_per_eV_per_atom_of_its_element": {"Y 4d": 0.37, "Ni 3d": 0.21, "B 2p": 0.18}}, "structure": {"cell": {"a": 5.081, "c": 7.185}, "sites": [["Y", "3c", 0.5, 0, 0], ["Ni", "6i", 0.1429, 0.2858, 0], ["B", "3d", 0.5, 0, 0.5]], "relaxed_in": "r²SCAN", "starting_structure": "a calculated one from the Alexandria database"}, "ground_state": {"method": "r²SCAN", "program": "our DFT code", "energy_above_hull_meV_per_atom": 13, "magnetic_order": "none"}, "notes_on_the_results": {"notes": ["Within 1.5 eV of the Fermi level the density of states, per eV and atom and averaged over about 0.1 eV, is highest (2.22) at the lower end of that range. Within 1.5 eV of the Fermi level it is lowest (0.22) at −0.45 eV."]}, "run_times": {"this_property": ["Our DFT code, r²SCAN single point with density of states (12 atoms, 320 k-points, 2,025-point k-mesh for the density of states): 24 s on 16 vCPUs (AMD EPYC)."]}}